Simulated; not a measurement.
{"formula": "LaP3O9", "space_group": "C222_1", "property": "infrared spectrum", "method": {"name": "r²SCAN, from the harmonic vibrations at Γ and the Born charges", "program": "dft", "known_error": "In our tests of r²SCAN on 200 measured infrared and Raman lines of 41 crystals, half of the frequencies were within 1.6% and nine in ten within 7%, soft ones worst, but no intensity was compared with a measurement."}, "notes": ["By symmetry, the optical modes are 18A, seen in Raman spectra alone; and 20B1 + 19B2 + 18B3, seen in both Raman and infrared spectra.", "Only a few kinds of bond are examined in naming a mode's motion, so it may also stretch others.", "The lines are at their harmonic, transverse frequencies. Stability away from Γ wasn't calculated. Intensities are areas, averaged over directions and for a mole of the formula as it's written. A relative one has the largest as 100, and is null where symmetry forbids the line. Brackets give the direction of the field that is absorbed. Only the main shares of the kinetic energy are given.", "The remaining notes are on the crystal's structure and ground state.", "The gap in r²SCAN is typically 20 to 30% too narrow, by our tests."], "caution": "The crystal's structure or ground state is in some doubt; see the notes after the results.", "structure": {"cell": {"a": 8.678, "b": 11.314, "c": 7.424}, "sites": [["La", "4a", 0.1267, 0, 0], ["P", "4a", 0.7475, 0, 0], ["P", "8c", 0.0075, 0.3262, 0.451], ["O", "4b", 0, 0.3768, 0.25], ["O", "8c", 0.0231, 0.1976, 0.0438], ["O", "8c", 0.1384, 0.3916, 0.96], ["O", "8c", 0.15, 0.3725, 0.5356], ["O", "8c", 0.1563, 0.0194, 0.6658]], "relaxed_in": "r²SCAN", "starting_structure": "a measured one from the Crystallography Open Database"}, "values": {"infrared_active_lines": 57, "strongest_line_cm-1": 1267, "its_intensity_km_per_mol": 1713, "total_intensity_km_per_mol": 10924, "highest_polar_longitudinal_frequency_cm-1": 1353, "lines": [{"frequency_cm-1": 37, "symmetry": "B2 (∥ b)", "relative_intensity": 0, "raman_active": true, "kinetic_energy": "O 92%"}, {"frequency_cm-1": 39, "symmetry": "B1 (∥ c)", "relative_intensity": 0, "raman_active": true, "kinetic_energy": "O 48%, La 32%, P 20%"}, {"frequency_cm-1": 47, "symmetry": "B1 (∥ c)", "relative_intensity": 0, "raman_active": true, "kinetic_energy": "O 89%"}, {"frequency_cm-1": 55, "symmetry": "B3 (∥ a)", "relative_intensity": 0, "raman_active": true, "kinetic_energy": "O 70%, P 29%"}, {"frequency_cm-1": 79, "symmetry": "A", "relative_intensity": null, "raman_active": true, "kinetic_energy": "La 50%, O 33%, P 17%"}, {"frequency_cm-1": 82, "symmetry": "B1 (∥ c)", "relative_intensity": 1, "raman_active": true, "kinetic_energy": "O 65%, P 20%, La 15%"}, {"frequency_cm-1": 99, "symmetry": "B1 (∥ c)", "relative_intensity": 1, "raman_active": true, "kinetic_energy": "O 44%, La 37%, P 20%"}, {"frequency_cm-1": 103, "symmetry": "B2 (∥ b)", "relative_intensity": 0, "raman_active": true, "kinetic_energy": "La 71%, O 19%"}, {"frequency_cm-1": 120, "symmetry": "B3 (∥ a)", "relative_intensity": 1, "raman_active": true, "kinetic_energy": "O 77%"}, {"frequency_cm-1": 121, "symmetry": "B1 (∥ c)", "relative_intensity": 1, "raman_active": true, "kinetic_energy": "O 69%, La 19%"}, {"frequency_cm-1": 133, "symmetry": "B2 (∥ b)", "relative_intensity": 2, "raman_active": true, "kinetic_energy": "O 55%, La 25%, P 20%"}, {"frequency_cm-1": 141, "symmetry": "A", "relative_intensity": null, "raman_active": true, "kinetic_energy": "O 53%, La 31%, P 16%"}, {"frequency_cm-1": 154, "symmetry": "A", "relative_intensity": null, "raman_active": true, "kinetic_energy": "O 90%"}, {"frequency_cm-1": 159, "symmetry": "B3 (∥ a)", "relative_intensity": 9, "raman_active": true, "kinetic_energy": "O 61%, La 29%"}, {"frequency_cm-1": 160, "symmetry": "B2 (∥ b)", "relative_intensity": 0, "raman_active": true, "kinetic_energy": "O 91%"}, {"frequency_cm-1": 186, "symmetry": "B1 (∥ c)", "relative_intensity": 0, "raman_active": true, "kinetic_energy": "O 56%, La 36%"}, {"frequency_cm-1": 194, "symmetry": "B2 (∥ b)", "relative_intensity": 13, "raman_active": true, "kinetic_energy": "O 57%, La 33%"}, {"frequency_cm-1": 205, "symmetry": "B1 (∥ c)", "relative_intensity": 11, "raman_active": true, "kinetic_energy": "O 74%"}, {"frequency_cm-1": 210, "symmetry": "B2 (∥ b)", "relative_intensity": 3, "raman_active": true, "kinetic_energy": "O 62%, La 24%"}, {"frequency_cm-1": 210, "symmetry": "B3 (∥ a)", "relative_intensity": 14, "raman_active": true, "kinetic_energy": "O 76%, La 19%"}, {"frequency_cm-1": 216, "symmetry": "A", "relative_intensity": null, "raman_active": true, "kinetic_energy": "O 72%, La 16%"}, {"frequency_cm-1": 234, "symmetry": "A", "relative_intensity": null, "raman_active": true, "kinetic_energy": "O 87%"}, {"frequency_cm-1": 263, "symmetry": "B3 (∥ a)", "relative_intensity": 1, "raman_active": true, "kinetic_energy": "O 96%"}, {"frequency_cm-1": 269, "symmetry": "B2 (∥ b)", "relative_intensity": 0, "raman_active": true, "kinetic_energy": "O 74%, P 24%"}, {"frequency_cm-1": 271, "symmetry": "B1 (∥ c)", "relative_intensity": 0, "raman_active": true, "kinetic_energy": "O 87%"}, {"frequency_cm-1": 283, "symmetry": "A", "relative_intensity": null, "raman_active": true, "kinetic_energy": "O 91%"}, {"frequency_cm-1": 288, "symmetry": "B3 (∥ a)", "relative_intensity": 0, "raman_active": true, "kinetic_energy": "O 81%, P 18%"}, {"frequency_cm-1": 316, "symmetry": "B2 (∥ b)", "relative_intensity": 0, "raman_active": true, "kinetic_energy": "O 91%"}, {"frequency_cm-1": 332, "symmetry": "A", "relative_intensity": null, "raman_active": true, "kinetic_energy": "O 88%"}, {"frequency_cm-1": 335, "symmetry": "B1 (∥ c)", "relative_intensity": 2, "raman_active": true, "kinetic_energy": "O 89%"}, {"frequency_cm-1": 338, "symmetry": "B3 (∥ a)", "relative_intensity": 0, "raman_active": true, "kinetic_energy": "O 85%"}, {"frequency_cm-1": 349, "symmetry": "A", "relative_intensity": null, "raman_active": true, "kinetic_energy": "O 86%"}, {"frequency_cm-1": 349, "symmetry": "B3 (∥ a)", "relative_intensity": 0, "raman_active": true, "kinetic_energy": "O 92%"}, {"frequency_cm-1": 355, "symmetry": "B2 (∥ b)", "relative_intensity": 0, "raman_active": true, "kinetic_energy": "O 90%"}, {"frequency_cm-1": 373, "symmetry": "B1 (∥ c)", "relative_intensity": 0, "raman_active": true, "kinetic_energy": "O 87%"}, {"frequency_cm-1": 401, "symmetry": "B2 (∥ b)", "relative_intensity": 0, "raman_active": true, "kinetic_energy": "O 85%"}, {"frequency_cm-1": 432, "symmetry": "A", "relative_intensity": null, "raman_active": true, "kinetic_energy": "O 95%"}, {"frequency_cm-1": 448, "symmetry": "B1 (∥ c)", "relative_intensity": 16, "raman_active": true, "kinetic_energy": "O 57%, P 43%"}, {"frequency_cm-1": 460, "symmetry": "A", "relative_intensity": null, "raman_active": true, "kinetic_energy": "O 81%, P 18%"}, {"frequency_cm-1": 460, "symmetry": "B1 (∥ c)", "relative_intensity": 0, "raman_active": true, "kinetic_energy": "O 62%, P 37%"}, {"frequency_cm-1": 462, "symmetry": "B2 (∥ b)", "relative_intensity": 23, "raman_active": true, "kinetic_energy": "O 58%, P 41%"}, {"frequency_cm-1": 464, "symmetry": "B3 (∥ a)", "relative_intensity": 5, "raman_active": true, "kinetic_energy": "O 80%, P 20%"}, {"frequency_cm-1": 489, "symmetry": "B1 (∥ c)", "relative_intensity": 3, "raman_active": true, "kinetic_energy": "O 66%, P 33%"}, {"frequency_cm-1": 494, "symmetry": "B3 (∥ a)", "relative_intensity": 7, "raman_active": true, "kinetic_energy": "O 75%, P 25%"}, {"frequency_cm-1": 515, "symmetry": "B3 (∥ a)", "relative_intensity": 16, "raman_active": true, "kinetic_energy": "O 68%, P 31%"}, {"frequency_cm-1": 525, "symmetry": "B2 (∥ b)", "relative_intensity": 0, "raman_active": true, "kinetic_energy": "O 69%, P 30%"}, {"frequency_cm-1": 527, "symmetry": "A", "relative_intensity": null, "raman_active": true, "kinetic_energy": "O 76%, P 24%"}, {"frequency_cm-1": 553, "symmetry": "B3 (∥ a)", "relative_intensity": 8, "raman_active": true, "kinetic_energy": "O 75%, P 25%"}, {"frequency_cm-1": 553, "symmetry": "B2 (∥ b)", "relative_intensity": 6, "raman_active": true, "kinetic_energy": "O 73%, P 27%"}, {"frequency_cm-1": 554, "symmetry": "A", "relative_intensity": null, "raman_active": true, "kinetic_energy": "O 73%, P 27%"}, {"frequency_cm-1": 563, "symmetry": "B1 (∥ c)", "relative_intensity": 9, "raman_active": true, "kinetic_energy": "O 74%, P 26%"}, {"frequency_cm-1": 673, "symmetry": "B3 (∥ a)", "relative_intensity": 1, "raman_active": true, "kinetic_energy": "P 54%, O 46%"}, {"frequency_cm-1": 678, "symmetry": "A", "relative_intensity": null, "raman_active": true, "kinetic_energy": "O 51%, P 49%"}, {"frequency_cm-1": 703, "symmetry": "B2 (∥ b)", "relative_intensity": 0, "raman_active": true, "kinetic_energy": "P 52%, O 48%"}, {"frequency_cm-1": 738, "symmetry": "A", "relative_intensity": null, "raman_active": true, "kinetic_energy": "P 63%, O 37%"}, {"frequency_cm-1": 761, "symmetry": "B1 (∥ c)", "relative_intensity": 15, "raman_active": true, "kinetic_energy": "P 62%, O 38%"}, {"frequency_cm-1": 802, "symmetry": "B2 (∥ b)", "relative_intensity": 2, "raman_active": true, "kinetic_energy": "P 69%, O 31%", "motion": "stretches P–O"}, {"frequency_cm-1": 934, "symmetry": "B1 (∥ c)", "relative_intensity": 32, "raman_active": true, "kinetic_energy": "O 87%", "motion": "stretches P–O"}, {"frequency_cm-1": 985, "symmetry": "B3 (∥ a)", "relative_intensity": 29, "raman_active": true, "kinetic_energy": "O 81%, P 19%", "motion": "stretches P–O"}, {"frequency_cm-1": 993, "symmetry": "B2 (∥ b)", "relative_intensity": 73, "raman_active": true, "kinetic_energy": "O 80%, P 20%", "motion": "stretches P–O"}, {"frequency_cm-1": 1041, "symmetry": "B1 (∥ c)", "relative_intensity": 27, "raman_active": true, "kinetic_energy": "O 77%, P 23%", "motion": "stretches P–O"}, {"frequency_cm-1": 1046, "symmetry": "A", "relative_intensity": null, "raman_active": true, "kinetic_energy": "O 77%, P 23%", "motion": "stretches P–O"}, {"frequency_cm-1": 1073, "symmetry": "B3 (∥ a)", "relative_intensity": 4, "raman_active": true, "kinetic_energy": "O 97%", "motion": "stretches P–O"}, {"frequency_cm-1": 1084, "symmetry": "A", "relative_intensity": null, "raman_active": true, "kinetic_energy": "O 85%, P 15%", "motion": "stretches P–O"}, {"frequency_cm-1": 1102, "symmetry": "B3 (∥ a)", "relative_intensity": 62, "raman_active": true, "kinetic_energy": "O 70%, P 30%", "motion": "stretches P–O"}, {"frequency_cm-1": 1122, "symmetry": "B1 (∥ c)", "relative_intensity": 4, "raman_active": true, "kinetic_energy": "O 85%, P 15%", "motion": "stretches P–O"}, {"frequency_cm-1": 1148, "symmetry": "B1 (∥ c)", "relative_intensity": 61, "raman_active": true, "kinetic_energy": "O 56%, P 44%", "motion": "stretches P–O"}, {"frequency_cm-1": 1149, "symmetry": "B3 (∥ a)", "relative_intensity": 6, "raman_active": true, "kinetic_energy": "O 77%, P 23%", "motion": "stretches P–O"}, {"frequency_cm-1": 1159, "symmetry": "B2 (∥ b)", "relative_intensity": 2, "raman_active": true, "kinetic_energy": "O 73%, P 27%", "motion": "stretches P–O"}, {"frequency_cm-1": 1171, "symmetry": "B2 (∥ b)", "relative_intensity": 0, "raman_active": true, "kinetic_energy": "O 59%, P 41%", "motion": "stretches P–O"}, {"frequency_cm-1": 1194, "symmetry": "A", "relative_intensity": null, "raman_active": true, "kinetic_energy": "O 71%, P 29%", "motion": "stretches P–O"}, {"frequency_cm-1": 1252, "symmetry": "B3 (∥ a)", "relative_intensity": 60, "raman_active": true, "kinetic_energy": "O 55%, P 45%", "motion": "stretches P–O"}, {"frequency_cm-1": 1260, "symmetry": "B1 (∥ c)", "relative_intensity": 1, "raman_active": true, "kinetic_energy": "O 55%, P 45%", "motion": "stretches P–O"}, {"frequency_cm-1": 1262, "symmetry": "A", "relative_intensity": null, "raman_active": true, "kinetic_energy": "O 55%, P 45%", "motion": "stretches P–O"}, {"frequency_cm-1": 1267, "symmetry": "B2 (∥ b)", "relative_intensity": 100, "raman_active": true, "kinetic_energy": "O 54%, P 46%", "motion": "stretches P–O"}]}, "ground_state": {"method": "r²SCAN", "program": "dft", "energy_above_hull_meV_per_atom": 0, "magnetic_order": "none"}, "notes_on_the_results": {"notes": ["The Born charges, as means over directions and each element's atoms, are 4.39 for La, 3.76 for P and −1.74 for O. A line's dipole needn't follow from the mean Born charges, since their principal values run from −3.37 to −0.90 for O.", "The remaining notes are on the crystal's structure and ground state.", "Learned potentials relaxed some other structures of this formula and put them higher, and DFT didn't calculate them, so one may still be lower."]}, "run_times": {"this_property": ["r²SCAN DFPT Γ-point phonons, permittivity and Born charges with their ground state (26 atoms, 36 k-points, further k-points of its own for the field's response): 67 s on 16 vCPUs (AMD EPYC)."]}}